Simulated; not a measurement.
{"formula": "Ag2ZnSnTe3S", "space_group": "Cm", "property": "electric field gradients and quadrupole couplings", "method": {"name": "r²SCAN+rVV10", "program": "dft", "known_error": "In our tests on 74 crystals, 83 quadrupole couplings of various elements lay typically 10% from the measured ones, and within 25% four times in five, though small ones can be far off."}, "notes": ["The gradients are for atoms at rest. Vzz is the tensor's principal value of largest size. A coupling is the size of eQVzz/h, for the isotope's tabulated quadrupole moment Q (Stone, IAEA, INDC(NDS)-0833, 2021). A site's number counts its element's sites in the structure's order.", "Spin–orbit coupling is left out, which can move the gradients at and beside Sn and Te. In our tests it moved some heavy elements' by next to nothing, and Bi's in Bi₂Se₃ by over half.", "The remaining notes are on the crystal's structure and ground state.", "r²SCAN+rVV10 puts Cu's and Ag's filled d levels too high, so such a compound's gap is typically 0.6 to 1.1 eV too narrow, and can close."], "caution": "Some of these results are doubtful; see the notes after them.", "structure": {"cell": {"a": 8.418, "b": 8.656, "c": 7.628, "beta": 123.26}, "sites": [["Ag", "4b", 0, 0.2216, 0], ["Zn", "2a", 0.4659, 0, 0.4602], ["Sn", "2a", 0.9992, 0, 0.4731], ["Te", "2a", 0.6027, 0, 0.2151], ["Te", "4b", 0.1098, 0.262, 0.721], ["S", "2a", 0.1317, 0, 0.2521]], "relaxed_in": "r²SCAN+rVV10", "starting_structure": "a calculated one from the Open Quantum Materials Database"}, "values": {"sites": {"Ag": {"Vzz_1e21_V_per_m2": -4.71, "asymmetry": 0.47}, "Zn": {"Vzz_1e21_V_per_m2": -1.64, "asymmetry": 0.46, "Vzz_axis": "towards a neighbouring S", "isotope": "67Zn", "quadrupole_coupling_size_MHz": 4.83, "highest_NQR_line_MHz": 1.39}, "Sn": {"Vzz_1e21_V_per_m2": 3.48, "asymmetry": 0.85}, "Te1": {"Vzz_1e21_V_per_m2": 42.6, "asymmetry": 0.32}, "Te2": {"Vzz_1e21_V_per_m2": 46.0, "asymmetry": 0.66}, "S": {"Vzz_1e21_V_per_m2": 10.3, "asymmetry": 0.62, "isotope": "33S", "quadrupole_coupling_size_MHz": 17.3, "highest_NQR_line_MHz": 9.19}}}, "ground_state": {"method": "r²SCAN+rVV10", "program": "dft", "energy_above_hull_meV_per_atom": 100, "magnetic_order": "none"}, "notes_on_the_results": {"notes": ["At Ag, Sn, Te1, Te2 and S, a coarser mesh of k-points may change the gradient by up to a quarter, or by 0.04 × 10²¹ V/m² where it is small.", "Where the asymmetry is near 1, Vzz's sign and axis say little."]}, "run_times": {"this_property": ["r²SCAN+rVV10 single point with electric field gradients, 2 runs (8 atoms): 30 s (864 k-points) and 50 s (1,800 k-points) on 16 vCPUs (AMD EPYC)."]}}